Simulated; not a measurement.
{"series": "Exchange of tBu in Te(tBu)2 with a co-reactant, in the gas", "what_changes": "the co-reactant", "about": "These values are gathered from the members' own records, and the series may have further members that aren't given here. A pair of members is compared in the methods that have both. The methods disagree on it if two put it in opposite orders, each by more than any stated margin, and it's otherwise too close to tell if one is within that margin. Signs are counted likewise. A percentage is null where the mean size is within the margin. Agreement between methods doesn't show that they're right.", "quantities": [{"quantity": "the reaction's enthalpy at 298 K, in kJ/mol", "methods_and_checks": ["Single points, in Gaussian bases, on PBE0-D3(BJ) structures, with shared vibrational and spin–orbit terms. CCSD(T) is in a triple-zeta basis, with MP2's correction to quadruple zeta. A member may never have been made. The check that follows covers only the members that are marked as within it. On 30 measured exchange enthalpies (nearly all the mean, per ligand, of replacing all of a centre's halides, methyls or hydrides with HF or water), ωB97M-V is off by a mean of 5 kJ/mol (11%), and passes the marks that were set beforehand."], "members": [{"member": "HF, which leaves F on the centre and gives H–tBu", "ωB97M-V": -6.2, "PBE0-D3(BJ)": 2.7, "r²SCAN-D4": -9.3, "ωB97M(2)": 1.1, "CCSD(T)": 14.2}, {"member": "NH3, which leaves NH2 on the centre and gives H–tBu", "ωB97M-V": 9.9, "PBE0-D3(BJ)": 11.4, "r²SCAN-D4": 7.4, "ωB97M(2)": 12.7, "CCSD(T)": 17.0}, {"member": "H2O, which leaves OH on the centre and gives H–tBu", "ωB97M-V": 13.2, "PBE0-D3(BJ)": 17.9, "r²SCAN-D4": 8.8, "ωB97M(2)": 16.5, "CCSD(T)": 24.7}], "agreement": {"margin": 4.0, "all methods": {"on_each_member's_sign": {"agree": 2, "disagree": 1}, "on_each_pair's_order": {"agree": 1, "disagree": 0, "too_close_to_tell": 2}}, "PBE0-D3(BJ) against ωB97M-V": {"on_each_member's_sign": {"agree": 2, "disagree": 0, "too_close_to_tell": 1}, "on_each_pair's_order": {"agree": 2, "disagree": 0, "too_close_to_tell": 1}, "mean_difference": 5.03, "mean_absolute_difference_as_percent_of_the_mean_size": 51.5, "mean_absolute_difference_in_changes_between_members_as_percent_of_their_mean_size": 38.1}, "r²SCAN-D4 against ωB97M-V": {"on_each_member's_sign": {"agree": 3, "disagree": 0}, "on_each_pair's_order": {"agree": 2, "disagree": 0, "too_close_to_tell": 1}, "mean_difference": -3.33, "mean_absolute_difference_as_percent_of_the_mean_size": 34.1, "mean_absolute_difference_in_changes_between_members_as_percent_of_their_mean_size": 9.8}, "ωB97M(2) against ωB97M-V": {"on_each_member's_sign": {"agree": 2, "disagree": 0, "too_close_to_tell": 1}, "on_each_pair's_order": {"agree": 2, "disagree": 0, "too_close_to_tell": 1}, "mean_difference": 4.47, "mean_absolute_difference_as_percent_of_the_mean_size": 45.7, "mean_absolute_difference_in_changes_between_members_as_percent_of_their_mean_size": 23.2}, "CCSD(T) against ωB97M-V": {"on_each_member's_sign": {"agree": 2, "disagree": 1}, "on_each_pair's_order": {"agree": 1, "disagree": 0, "too_close_to_tell": 2}, "mean_difference": 13.0, "mean_absolute_difference_as_percent_of_the_mean_size": 133.1, "mean_absolute_difference_in_changes_between_members_as_percent_of_their_mean_size": 68.6}}}, {"quantity": "the saddle point's enthalpy over the separate reactants at 298 K, in kJ/mol", "methods_and_checks": ["Single points, in Gaussian bases, on PBE0-D3(BJ) structures, with shared vibrational and spin–orbit terms. CCSD(T) is in a triple-zeta basis, with MP2's correction to quadruple zeta. A member may never have been made. The check that follows covers only the members that are marked as within it. A check on 9 measured activation energies (of β-hydride elimination from alkyls of B, Al and Ga, and of the decay of SiH4, Si2H6 and GeH4) missed its marks, as only 5 gave a saddle in PBE0. With ωB97M-V added for such saddles, 9 of the same cases give one, and ωB97M-V is off by a mean of 10 kJ/mol (6.3%), and most on Si2H6, whose saddle lies under its products. Its changes between like molecules are 83% off, and too few are clear for a verdict. Any complex of the two reactants isn't calculated here. Where a Lewis acid meets a base such as NH3 or H2O, the barrier from their complex can be higher by 100 kJ/mol or more."], "members": [{"member": "HF, which leaves F on the centre and gives H–tBu", "ωB97M-V": 199.8, "PBE0-D3(BJ)": 189.4, "r²SCAN-D4": 167.9, "ωB97M(2)": 206.3, "CCSD(T)": 213.0}, {"member": "NH3, which leaves NH2 on the centre and gives H–tBu", "ωB97M-V": 241.6, "PBE0-D3(BJ)": 219.7, "r²SCAN-D4": 212.1, "ωB97M(2)": 244.6, "CCSD(T)": 244.2}, {"member": "H2O, which leaves OH on the centre and gives H–tBu", "ωB97M-V": 237.8, "PBE0-D3(BJ)": 221.7, "r²SCAN-D4": 205.0, "ωB97M(2)": 241.3, "CCSD(T)": 243.1}], "agreement": {"margin": 4.0, "all methods": {"on_each_member's_sign": {"agree": 3, "disagree": 0}, "on_each_pair's_order": {"agree": 2, "disagree": 0, "too_close_to_tell": 1}}, "PBE0-D3(BJ) against ωB97M-V": {"on_each_member's_sign": {"agree": 3, "disagree": 0}, "on_each_pair's_order": {"agree": 2, "disagree": 0, "too_close_to_tell": 1}, "mean_difference": -16.1, "mean_absolute_difference_as_percent_of_the_mean_size": 7.1, "mean_absolute_difference_in_changes_between_members_as_percent_of_their_mean_size": 27.5}, "r²SCAN-D4 against ωB97M-V": {"on_each_member's_sign": {"agree": 3, "disagree": 0}, "on_each_pair's_order": {"agree": 2, "disagree": 0, "too_close_to_tell": 1}, "mean_difference": -31.4, "mean_absolute_difference_as_percent_of_the_mean_size": 13.9, "mean_absolute_difference_in_changes_between_members_as_percent_of_their_mean_size": 7.9}, "ωB97M(2) against ωB97M-V": {"on_each_member's_sign": {"agree": 3, "disagree": 0}, "on_each_pair's_order": {"agree": 2, "disagree": 0, "too_close_to_tell": 1}, "mean_difference": 4.33, "mean_absolute_difference_as_percent_of_the_mean_size": 1.9, "mean_absolute_difference_in_changes_between_members_as_percent_of_their_mean_size": 8.4}, "CCSD(T) against ωB97M-V": {"on_each_member's_sign": {"agree": 3, "disagree": 0}, "on_each_pair's_order": {"agree": 2, "disagree": 0, "too_close_to_tell": 1}, "mean_difference": 7.03, "mean_absolute_difference_as_percent_of_the_mean_size": 3.1, "mean_absolute_difference_in_changes_between_members_as_percent_of_their_mean_size": 25.4}}}]}